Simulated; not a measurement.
{"property": "binding of a point defect to a dislocation", "host": "InP", "host_structure": "zinc-blende", "dislocation": "Lomer edge dislocation", "burgers_vector": "1/2⟨110⟩, 4.18 Å long", "line": "⟨110⟩", "glide_plane": "{001}", "core": "In core", "form": "5/7 ring (rings as seen along the line)", "defect": "P in place of In", "series": ["Substitutes for In, and its vacancy, at the Lomer edge dislocation (In core) in InP, by defect", "P in place of In at the dislocations of InP, by dislocation"], "definition": "The defect's energy in the perfect crystal less that at its best place found at the core, each over the same cell without it, so that a positive value means attraction. The defect is defined by the atoms added and removed, and may take any shape. The main value has the Fermi level at the middle of each method's own gap, and on each side the charge that HSE06 makes stable there, among those found. The cores' own bands keep their filling.", "cell": "A periodic cell of 560 atoms, 16.7 Å long along the line, has two straight dislocations of opposite sign. Each lies 21 Å from the nearest other, and the cell was strained to cancel its mean stress, except along the line. The two cores are chemically unlike, and can carry opposite charges, which shifts each one's electrostatic potential. One dislocation takes the defect.", "method": "Plane-wave PAW DFT in our DFT code, at 0 K, with no vibrations or spin–orbit coupling. Every run has a cutoff of 330 eV (the middle of its fade, and below the program's default for many elements) and Gaussian smearing of 0.01 eV. r²SCAN relaxed the structures, at its own lattice. The values in HSE06 and a dielectric-dependent r²SCAN hybrid (10.3% exact exchange, which is 1/ε∞ in r²SCAN) are single points on those. Each supercell's energy follows our DFT code's search for lower electronic states, magnetic ones included. The reference is a perfect supercell of 576 atoms with the same length along the line. Forces are under 0.02 eV/Å, at the k-point (¼, ¼, ¼). Charged cells have Kumagai and Oba's correction, with r²SCAN's static permittivity (a mean of 12.7), and the two cells are aligned by the potential at the atoms farthest from the cores. A charge counts only where our own test finds its carriers bound to the defect, and not spread through the cell or along a core. A carrier that only a hybrid's own relaxation would trap is missed.", "search": "At the core the learned potential PET-MAD made 54 relaxations, from unlike sites and from random leaps. At each charge of the main search another learned potential relaxed 34 starts. DFT relaxed 28 structures: the lowest of those and some sites picked for their strain or bonding, and at other charges its own lowest and some with a bond opened. The perfect crystal was searched likewise, with 12 in DFT.", "known_errors": "This kind of calculation missed its small check against measurements. In Si, r²SCAN binds neutral O 44% and neutral B 90% more strongly than measured, and neutral Au 53% more weakly, though measurements average over sites. A weaker check of sites, mostly against images of nitride alloys, passed with 9 of 10: in eight cases in GaN, AlN and diamond (four from one experiment) r²SCAN puts the solute on the observed side of the core, as its size alone would, and in GaN it picks the dislocation that gathers more Al, but not the one that gathers more Mg. Binding energies in other hosts, and the charge levels, are unchecked. In 15 repeats, a cell with 1.8 times the atoms changed r²SCAN's binding by 0.025 eV (3%) on average, and by up to 0.08 eV (20%) for a charged dopant in GaAs. In 5, a longer line changed it by 0.016 eV (1%) on average. In 29 random cases, two searches from different seeds, one twice as wide and neither with exchanges of atoms, gave main values within 0.05 eV in 25. For a vacancy and an interstitial in SiC they differed by 0.6 and 0.7 eV (19 and 66%). In 6 cases the energy at some charge differed by over 0.1 eV, so the other charges and the levels are less sure. On 67 bindings in 14 semiconductors, r²SCAN in VASP differed by 0.024 eV (2%) on average, and at most by 0.18 eV (43%), for Cu in InP. That leaves out five in which VASP ended in another spin state, and those in which it gave no value. In 58 tests of r²SCAN, PBEsol and RPBE on small cells, these settings gave forces within 0.5% of those at 600 eV with the default cores.", "doubts": ["A charged defect's binding here includes the electrostatic potential of a charged line, which depends on the distance to the other core, and in a real crystal on its screening.", "Some of these results are doubtful; see the notes after them."], "charge": {"at_the_core": 2, "in_the_perfect_crystal": 2}, "binding_energy_eV": {"r²SCAN": 2.46, "HSE06": 2.57, "dielectric-dependent r²SCAN hybrid": 2.56}, "agreement": "All find attraction. They span 0.11 eV, or 4% of their mean size.", "by_charge": {"+3": {"r²SCAN at the core": "3 P at 2.22–2.23 Å, 1.0 μB, but not stable while the clean core is neutral, so the core itself may hold these carriers", "r²SCAN in the perfect crystal": "not calculated"}, "+2": {"r²SCAN at the core": "3 P at 2.21–2.23 Å, 0.0 μB", "r²SCAN in the perfect crystal": "4 P at 2.25–2.26 Å, 0.0 μB", "binding_eV": {"r²SCAN": 2.46, "HSE06": 2.57}}, "+1": {"r²SCAN at the core": "3 P at 2.24 Å, 1.0 μB, and metastable, as freeing carriers to a band gains 0.91 eV", "r²SCAN in the perfect crystal": "4 P at 2.34–2.37 Å, 1.0 μB"}, "0": {"r²SCAN at the core": "3 P at 2.24–2.25 Å, 0.0 μB, and metastable, as freeing carriers to a band gains 0.22 eV", "r²SCAN in the perfect crystal": "3 P at 2.25 Å, 0.0 μB"}, "−2": {"r²SCAN at the core": "leaves electrons in a band", "r²SCAN in the perfect crystal": "leaves electrons in a band"}}, "charge_levels": {"about": "Transitions between the charges that count, in eV above the perfect crystal's valence edge, so with no shallow, hydrogen-like ones. HSE06 has only the charges that r²SCAN makes stable, or nearly so, in or near its gap, at the core or in the crystal. The core's are given only within the window in which the clean core stays neutral, as judged by the clean array's bands and by opening a bond to trap two carriers.", "r²SCAN": {"crystal's_gap": 1.03, "in_the_perfect_crystal": {"+2/+1": 0.7, "+1/0": 0.82}, "window": [0.37, 0.61], "at_the_core": "none found", "binding_eV_with_the_Fermi_level_at_the_window's_ends": [2.46, 2.46]}, "HSE06": {"crystal's_gap": 1.36, "in_the_perfect_crystal": {"+2/+1": 1.0, "+1/0": 1.05}, "window": [0.59, 0.91], "at_the_core": "none found", "binding_eV_with_the_Fermi_level_at_the_window's_ends": [2.57, 2.57]}}, "by_place": {"about": "r²SCAN's binding at each unlike place that it relaxed, with the charge 0 there and in the perfect crystal. It leaves out 5 where the defect didn't hold that charge or the other dislocation changed, which may be lower. ", "columns": ["x from the core's middle (Å)", "y", "the clean site's volume (% over the crystal's)", "nearest atoms", "binding (eV)"], "rows": [[-3.0, 1.1, 9.2, "3 P at 2.24–2.25 Å", 1.7], [10.5, 7.2, -0.2, "3 P at 2.27–2.29 Å", 0.34, "between the dislocations"], [-0.5, 4.0, 9.9, "3 P at 2.23–2.32 Å", 0.11]]}, "structures_in_r²SCAN": {"about": "Of the main states. Atoms are given in Å from the guest, with z along the line, and at the core y normal to {001}. The crystal's nearest neighbours are 2.56 Å apart. A Löwdin charge depends on its basis, and suits only a comparison of the two places.", "clean_core": {"period_ang": 4.18, "in_8.35_ang_of_line": {"rings_of_3_4_5_or_7_atoms": {"5": 4, "7": 4}, "atoms_without_their_four_usual_neighbours": {"In bonded to 1 In and 3 P": 4}}, "shortest_and_longest_bonds_ang": {"In–P": [2.47, 2.79], "In–In": [2.74, 2.74]}, "least_and_greatest_bond_angle_deg": [99, 133]}, "at_the_core": {"ang_from_the_core's_middle": 2.6, "side": "the extra half-plane's (compressed)", "clean_site's_Voronoi_volume_percent_over_the_crystal's": 5.7, "clean_site's_neighbours": {"In": 1, "P": 3}, "electron's_potential_energy_at_the_clean_site_over_the_far_atoms'_eV": 0.84, "nearest_atoms": "3 P at 2.21–2.23 Å", "ang_off_its_site": 0.19, "host_atoms_that_moved_over_0.3_bonds": 0, "Lowdin_charge_e": 0.29, "moment_added_to_the_cell_muB": 0.0, "charge_correction_eV": 0.22, "atoms": ["P 0.00 0.00 0.00", "P -0.47 -1.08 1.87", "P -0.47 -1.08 -1.87", "P -1.41 1.73 0.00", "In 2.83 0.06 0.00", "In 1.43 -2.77 -2.06", "In 1.43 -2.77 2.06", "In -3.85 0.49 0.00", "In -0.97 3.36 -2.09", "In -0.97 3.36 2.09", "P 3.35 -1.19 -2.11", "P 3.35 -1.19 2.11", "In -2.52 -2.60 -2.02", "In -2.52 -2.60 2.02", "In 0.12 0.26 4.15", "In 0.12 0.26 -4.15", "P 1.44 -4.19 0.00"]}, "in_the_perfect_crystal": {"nearest_atoms": "4 P at 2.25–2.26 Å", "ang_off_its_site": 0.0, "host_atoms_that_moved_over_0.3_bonds": 0, "Lowdin_charge_e": 0.51, "moment_added_to_the_cell_muB": 0.0, "charge_correction_eV": 0.22, "atoms": ["P 0.00 0.00 0.00", "P 0.00 2.25 0.00", "P -2.13 -0.75 0.00", "P 1.06 -0.75 -1.85", "P 1.06 -0.75 1.85", "In -1.22 3.34 -2.11", "In -3.56 0.04 -2.11", "In 3.61 0.04 -2.03", "In 3.61 0.04 2.03", "In 2.44 3.34 0.00", "In -3.56 0.04 2.12", "In 1.17 -3.42 2.03", "In -1.22 3.34 2.12", "In 1.17 -3.42 -2.02", "In -2.34 -3.42 0.00", "In -0.05 0.04 -4.15", "In -0.05 0.04 4.16"]}}, "notes_on_the_results": {"doubts": ["So whatever happens over about 5 Å from a core may owe more to the cell than to a lone dislocation."]}, "run_times": ["r²SCAN relaxation of the host alone in the dipole's cell, with a search for lower electronic states, in our DFT code (560 atoms): 52 s on one H200.", "a search of a defect's sites and shapes, with the learned potential PET-MAD, 2 runs (560 to 576 atoms): 280 to 288 s each on 16 vCPUs (AMD EPYC).", "r²SCAN relaxation of the defect in the dipole's cell, with a search for lower electronic states, in our DFT code, 28 runs (560 atoms): 47 to 166 s each on one H100.", "relaxations with a learned potential, and not DFT, 9 runs (560 to 576 atoms): 4 to 12 s each on one shared H100.", "HSE06 single point of the defect in the dipole's cell, with a search for lower electronic states, in our DFT code, 3 runs (560 atoms): 109 to 116 s each on one H100.", "HSE06 single point of the host alone in the dipole's cell, with a search for lower electronic states, in our DFT code (560 atoms): 99 s on one H200.", "r²SCAN relaxation of carriers that the clean core traps, in the dipole's cell, with a search for lower electronic states, in our DFT code (560 atoms): 52 s on one H200.", "HSE06 single point of carriers that the clean core traps, in the dipole's cell, with a search for lower electronic states, in our DFT code (560 atoms): 107 s on one H100.", "r²SCAN relaxation of carriers that the clean core traps, in the dipole's cell, with a search for lower electronic states, in our DFT code (560 atoms): 63 s on one H100.", "dielectric-dependent r²SCAN hybrid single point of the defect in the dipole's cell, with a search for lower electronic states, in our DFT code (560 atoms): 145 s on one H100.", "dielectric-dependent r²SCAN hybrid single point of the host alone in the dipole's cell, with a search for lower electronic states, in our DFT code (560 atoms): 132 s on one H200.", "r²SCAN relaxation of the host alone in the perfect supercell, with a search for lower electronic states, in our DFT code (576 atoms): 46 s on one H100.", "r²SCAN relaxation of the defect in the perfect supercell, with a search for lower electronic states, in our DFT code, 12 runs (576 atoms): 49 to 137 s each on one H100.", "HSE06 single point of the defect in the perfect supercell, with a search for lower electronic states, in our DFT code, 3 runs (576 atoms): 130 to 138 s each on one H100.", "HSE06 single point of the host alone in the perfect supercell, with a search for lower electronic states, in our DFT code (576 atoms): 111 s on one H200.", "dielectric-dependent r²SCAN hybrid single point of the defect in the perfect supercell, with a search for lower electronic states, in our DFT code (576 atoms): 163 s on one H100.", "dielectric-dependent r²SCAN hybrid single point of the host alone in the perfect supercell, with a search for lower electronic states, in our DFT code (576 atoms): 148 s on one H200."]}